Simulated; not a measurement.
{"formula": "BaAu2SnSe3S", "space_group": "P1", "property": "Raman spectrum", "method": {"name": "harmonic modes at Γ, from force constants by displacements in r²SCAN+rVV10, and Born charges and Raman tensors by perturbation theory in r²SCAN, with Placzek's formula for a powder's areas at 532 nm and 300 K, off resonance", "program": "The DFT code, with our own scripts for the modes, their symmetries and their areas", "known_error": "In our tests on 40 insulators, half of 110 measured Raman lines were met within 1.4%, and nine in ten within 7%; the line of largest area was the one that is measured strongest in 8 of 10 crystals (whose spectra we took from memory), and no efficiency was set against a measured one."}, "notes": ["Strongest means of largest area. Widths aren't calculated, and a narrow line may stand taller.", "Only a few kinds of bond are examined in naming a mode's motion, so it may also stretch others.", "Stability away from Γ wasn't calculated.", "The values leave out spin–orbit coupling."], "caution": "Some of these results are doubtful; see the notes after them.", "structure": {"cell": {"a": 6.632, "b": 6.685, "c": 6.706, "alpha": 103.27, "beta": 119.15, "gamma": 106.07}, "sites": [["Ba", "1a", 0, 0, 0], ["Au", "1a", 0.4979, 0.6773, 0.1761], ["Au", "1a", 0.5022, 0.3133, 0.837], ["Sn", "1a", 0.9932, 0.4906, 0.4942], ["Se", "1a", 0.0248, 0.4917, 0.8902], ["Se", "1a", 0.3996, 0.4912, 0.5414], ["Se", "1a", 0.9714, 0.8594, 0.4651], ["S", "1a", 0.6154, 0.1457, 0.1185]], "relaxed_in": "r²SCAN+rVV10", "starting_structure": "a calculated one from the Open Quantum Materials Database"}, "values": {"lines_allowed_by_symmetry": 21, "strongest_line_cm-1": 196, "strongest_line_percent_of_area": 43, "strongest_line_efficiency_1e-9_per_cm_per_sr": 8600, "total_efficiency_1e-9_per_cm_per_sr": 20000, "lines": [{"frequency_cm-1": 30, "symmetry": "A", "area_percent_of_strongest": null, "kinetic_energy_and_motion": "Ba 61%, Se 20%, Au 15%"}, {"frequency_cm-1": 34, "symmetry": "A", "area_percent_of_strongest": null, "kinetic_energy_and_motion": "Ba 50%, Au 24%, Se 23%"}, {"frequency_cm-1": 50, "symmetry": "A", "area_percent_of_strongest": null, "kinetic_energy_and_motion": "Au 81%"}, {"frequency_cm-1": 56, "symmetry": "A", "area_percent_of_strongest": 6, "kinetic_energy_and_motion": "Au 50%, Ba 25%"}, {"frequency_cm-1": 58, "symmetry": "A", "area_percent_of_strongest": 13, "kinetic_energy_and_motion": "Sn 30%, Au 28%, Se 22%"}, {"frequency_cm-1": 65, "symmetry": "A", "area_percent_of_strongest": 10, "kinetic_energy_and_motion": "Au 79%"}, {"frequency_cm-1": 76, "symmetry": "A", "area_percent_of_strongest": 8, "kinetic_energy_and_motion": "Au 98%"}, {"frequency_cm-1": 87, "symmetry": "A", "area_percent_of_strongest": 1, "kinetic_energy_and_motion": "Sn 35%, Ba 30%, Se 28%"}, {"frequency_cm-1": 97, "symmetry": "A", "area_percent_of_strongest": 4, "kinetic_energy_and_motion": "Sn 51%, Se 25%, Au 16%"}, {"frequency_cm-1": 104, "symmetry": "A", "area_percent_of_strongest": 1, "kinetic_energy_and_motion": "Se 71%, Ba 24%"}, {"frequency_cm-1": 108, "symmetry": "A", "area_percent_of_strongest": 1, "kinetic_energy_and_motion": "Se 82%"}, {"frequency_cm-1": 122, "symmetry": "A", "area_percent_of_strongest": 1, "kinetic_energy_and_motion": "Se 70%, Ba 19%"}, {"frequency_cm-1": 153, "symmetry": "A", "area_percent_of_strongest": 3, "kinetic_energy_and_motion": "S 81%"}, {"frequency_cm-1": 187, "symmetry": "A", "area_percent_of_strongest": 41, "kinetic_energy_and_motion": "Se 98%"}, {"frequency_cm-1": 196, "symmetry": "A", "area_percent_of_strongest": 100, "kinetic_energy_and_motion": "Se 84%"}, {"frequency_cm-1": 201, "symmetry": "A", "area_percent_of_strongest": 10, "kinetic_energy_and_motion": "Se 77%, Au 18%"}, {"frequency_cm-1": 221, "symmetry": "A", "area_percent_of_strongest": 3, "kinetic_energy_and_motion": "Se 60%, Au 30%"}, {"frequency_cm-1": 228, "symmetry": "A", "area_percent_of_strongest": 2, "kinetic_energy_and_motion": "Se 57%, Sn 39%"}, {"frequency_cm-1": 234, "symmetry": "A", "area_percent_of_strongest": 3, "kinetic_energy_and_motion": "Se 58%, Sn 36%"}, {"frequency_cm-1": 306, "symmetry": "A", "area_percent_of_strongest": 16, "kinetic_energy_and_motion": "S 85%; stretches Au–S"}, {"frequency_cm-1": 322, "symmetry": "A", "area_percent_of_strongest": 12, "kinetic_energy_and_motion": "S 82%, Sn 16%; stretches Sn–S"}], "optical_modes_by_where_symmetry_allows_them": {"Raman and infrared": "21A"}, "mean_electronic_permittivity": 7.13}, "ground_state": {"method": "r²SCAN+rVV10", "program": "dft", "energy_above_hull_meV_per_atom": 27, "magnetic_order": "none"}, "notes_on_the_results": {"notes": ["Its lines under 50 cm⁻¹ aren't counted among the strongest, in the shares or in the efficiencies. They lie close to the laser's own line, and their areas go nearly as the inverse square of an unsure frequency. As calculated, and in percent of the strongest line above 50 cm⁻¹, those areas are 10 at 30, 4 at 34 and 53 at 50 cm⁻¹.", "In the vibration at 196 cm⁻¹, with the largest move of an atom taken as 0.1 Å, the first-order changes of length include −0.01 to +0.02 Å for Au–Se (2.44 to 2.45 Å long), −0.12 to −0.10 Å for Sn–Se (2.55 to 2.56 Å long), +0.01 to +0.02 Å for Ba–S (3.33 to 3.54 Å long) and −0.01 to +0.05 Å for Ba–Se (3.37 to 3.56 Å long, and changing most at 3.56).", "For the three strongest lines above 50 cm⁻¹, the sites with at least 15% of the kinetic energy are: Se2 (31%), Se1 (29%) and Se3 (25%) in the A line at 196 cm⁻¹; Se3 (49%) and Se1 (46%) in the A line at 187 cm⁻¹; S (85%) in the A line at 306 cm⁻¹. An element's sites are numbered in the structure's order.", "With a least direct gap of only 0.97 eV in r²SCAN+rVV10, the Raman strengths are rough, and in our test a gap of 1.2 eV gave ZnO the wrong strongest line. They grow fast as a gap narrows, so any error in the gap shows in them, and a laser of 2.33 eV that is near the real gap, or above it, gives other strengths, by resonance.", "Polar modes are given at their transverse frequencies, with only the Raman area that is scattered within about 15 cm⁻¹ of those. Their longitudinal and oblique waves scatter at other frequencies, up to 333 cm⁻¹, and are left out of the lines, the total and the shares.", "The remaining notes are on the crystal's structure and ground state.", "At its size, the gap in r²SCAN+rVV10 is typically 20 to 40% too narrow, by our tests, and can be under half the real one."]}, "run_times": {"this_property": ["r²SCAN+rVV10 finite-difference Γ-point phonons with their ground state (8 atoms, 5×5×5 k-mesh): 2.9 min on 16 vCPUs (AMD EPYC).", "r²SCAN DFPT permittivity and Born charges with their ground state (8 atoms, 5×5×5 k-mesh, further k-points of its own for the field's response): 68 s on 16 vCPUs (AMD EPYC).", "r²SCAN DFPT Raman tensors and χ⁽²⁾ with their ground state (8 atoms, 4×4×4 k-mesh, 252-point k-mesh for the density and further k-points of its own for the field's response): 15 min on 16 vCPUs (AMD EPYC).", "Together these used 5.2 vCPU-hours."]}}